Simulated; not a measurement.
{"formula": "ZrO2", "space_group": "P4_2/nmc", "property": "a dopant's or impurity's charge states, levels and formation energy", "of": {"defect": "Cr on Zr's site"}, "series": ["Guests on Zr's site in ZrO2 (P4_2/nmc)", "Cr on Zr's site in different crystals"], "results": {"r²SCAN": {"method": {"name": "r²SCAN supercell at one k-point, searched from several starting structures in PBEsol, corrected for its size, and set against HSE06's band edges, with the energies of the states that are stable or nearly so from a larger supercell of 144 atoms", "program": "VASP 6.6.1 for the supercells and the alignment of the band edges, and our DFT code for the host's permittivities, gap in HSE06 and competing phases, with our own scripts for the search, the relaxations and the size correction", "known_error": "As it's run here, against 45 measured levels of 3d metals on a site (19 in Si or Ge), this method was 0.21 eV off on average, or 17% of the gap (101% at worst), and mostly too high, where guessing mid-gap is 24% off. Any that it didn't find in the gap (8) count as at its edge. That missed our pass mark, since it often mistook the change from one guest to another. As it's run here, 30 levels of 3d metals were 0.19 eV from measured ones on average, or 22% of their mean depth, and mostly too high. Any that it didn't find in the gap (1) count as at its edge. The tests of the method as it's run here weren't blind: the calculation, and our rules for which values count, were refined after results on those cases had been seen, though nothing was fitted to them. With earlier builds and no larger supercell, a blind test passed our mark on 28 levels of Ti to Cu, nearly all in tetrahedral semiconductors, whose depths were 0.18 eV from measured ones on average (21% of the mean depth), though both in gaps of over 3.5 eV were 0.8 eV too high. Formation energies were checked only for 8 interstitial 3d metals in Si, and were 0.43 eV (16%) from measured ones on average, and mostly too low.", "formation_energies": "They are VASP's, all lowered by 0.06 eV, which is our DFT code's difference from it on single points at a charge of −1, each with its own elements. That is because VASP's PAW files here are lighter."}, "values": {"host_band_gap_in_HSE06_eV": 5.71, "stable_charges": null, "transition_levels": [{"charges": "+2/+1", "above_valence_band_eV": 1.8, "below_conduction_band_eV": 3.91}, {"charges": "+1/0", "above_valence_band_eV": 1.94, "below_conduction_band_eV": 3.77}, {"charges": "0/-1", "above_valence_band_eV": 2.67, "below_conduction_band_eV": 3.03}, {"charges": "-1/-2", "above_valence_band_eV": 4.64, "below_conduction_band_eV": 1.07}, {"charges": "-2/-4", "above_valence_band_eV": null, "below_conduction_band_eV": null}], "formation_energy_with_fermi_level_at_valence_band_top_eV": {"+2": -2.44, "+1": -0.64, "0": 1.3, "-1": 3.97, "-2": 8.61, "-3": 14.27, "-4": null}, "formation_energy_with_fermi_level_in_mid_gap_eV": 1.12, "growth_for_these_energies": {"favours_the_defect": "most", "chemical_potentials_from_elements_at_0_K_eV": {"Cr": -4.49, "Zr": -8.96}, "in_equilibrium_with": ["O₂ gas at 1000 K and 1 bar", "solid Cr₂O₃ from the Materials Project"]}, "unpaired_electrons": {"+2": 0, "+1": 1, "0": 2, "-1": 3, "-2": 4, "-4": 4}, "capture_of_a_carrier": {"charge_before": 0, "captures": "electron", "zero_phonon_line_eV": 3.03, "relaxation_energy_eV": 1.8, "mean_phonon_energy_meV": 54, "huang_rhys_factor": 33.6, "classical_barrier_to_nonradiative_capture_eV": 0.21, "emission_peak_if_radiative_eV": 1.23, "emission_width_at_300_K_eV": 0.83}}, "bader_charges": {"method": "Bader's partition of r²SCAN's density in our DFT code, on VASP's structures and spins, in units of e. They are usually much smaller than formal charges.", "by_the_cell's_charge": {"+2": {"guest": 2.26, "atom_that_it_replaces": 2.7, "nearest_neighbours": [{"element": "O", "count": 4, "mean_charge": -0.98, "in_the_perfect_crystal": -1.35}]}, "+1": {"guest": 2.17, "atom_that_it_replaces": 2.7, "nearest_neighbours": [{"element": "O", "count": 4, "mean_charge": -1.11, "in_the_perfect_crystal": -1.35}]}, "0": {"guest": 2.06, "atom_that_it_replaces": 2.7, "nearest_neighbours": [{"element": "O", "count": 4, "mean_charge": -1.23, "in_the_perfect_crystal": -1.35}]}, "−1": {"guest": 1.88, "atom_that_it_replaces": 2.7, "nearest_neighbours": [{"element": "O", "count": 6, "mean_charge": -1.32, "in_the_perfect_crystal": -1.35}]}, "−2": {"guest": 1.52, "atom_that_it_replaces": 2.7, "nearest_neighbours": [{"element": "O", "count": 5, "mean_charge": -1.36, "in_the_perfect_crystal": -1.35}]}, "−4": {"guest": 1.49, "atom_that_it_replaces": 2.7, "nearest_neighbours": [{"element": "O", "count": 5, "mean_charge": -1.38, "in_the_perfect_crystal": -1.35}]}}}, "second_code": {"method": "Our DFT code repeated the stable states in r²SCAN as single points on VASP's structures and spins, with its own PAW files and its own energies of the elements. It then searched each for a lower electronic state, with the spin free and the atoms held. The structures, the band edges, any change in a larger supercell and any hydrogen-like estimate are taken from the first calculation, so those aren't checked.", "levels_above_valence_band": {"(+2/+1)": {"VASP_eV": 1.8, "dft_eV": 1.82, "difference_as_percent_of_the_gap": 0.3}, "(+1/0)": {"VASP_eV": 1.94, "dft_eV": 1.94, "difference_as_percent_of_the_gap": 0.0}, "(0/−1)": {"VASP_eV": 2.67, "dft_eV": 2.67, "difference_as_percent_of_the_gap": -0.2}, "(−1/−2)": {"VASP_eV": 4.64, "dft_eV": 4.64, "difference_as_percent_of_the_gap": 0.0}}, "formation_energy_from_the_elements_in_mid_gap": {"VASP_eV": 5.65, "dft_eV": 5.59, "difference_as_percent": -1.0}, "search_by_charge": {"+2": "It found no state more than 0.05 eV lower.", "+1": "It found no state more than 0.05 eV lower.", "0": "It found no state more than 0.05 eV lower.", "−1": "It found no state more than 0.05 eV lower.", "−2": "It found no state more than 0.05 eV lower.", "−4": "It found no state more than 0.05 eV lower."}}, "g0w0": {"method": "Our DFT code ran G₀W₀ from r²SCAN, without spin–orbit coupling, on the host's own cell, with a k-mesh of 4×4×3, and on the defect's closed shells, with the supercell's 60 sites and one k-point. A closed shell's quasiparticle gives the level with the atoms held, and our own code corrects that for the cell's size, taking its charge as a point. VASP's energy of the relaxation that follows is added where an electron leaves, and subtracted where one arrives. A level that takes several electrons at once is the mean of its steps. These levels weren't converged in the cell's size or checked against measurements, and a d or f level can depend strongly on the functional from which G₀W₀ starts.", "host's_gap_eV": 6.01, "levels": {"(+2/+1)": {"r²SCAN's_level_as_percent_of_HSE06's_gap": 32, "G₀W₀'s_level_above_its_valence_band_eV": 1.73, "as_percent_of_its_gap": 29, "steps": [{"from_charge": 2, "to_charge": 1, "G₀W₀'s_level_with_the_atoms_held_eV": 2.9, "r²SCAN's_relaxation_energy_eV": 0.93, "change_in_a_larger_supercell_eV": -0.24}]}}}}, "HSE06": {"method": {"name": "HSE06 supercell at one k-point, with the atoms relaxed from where r²SCAN left them after a search in PBEsol, and corrected for its size, with r²SCAN's changes of energy in a larger supercell of 144 atoms", "program": "Our DFT code, after the semilocal runs in VASP 6.6.1, with our own scripts for the search, the relaxations and the size correction", "known_error": "As it's run here, against 45 measured levels of 3d metals on a site (19 in Si or Ge), this method was 0.18 eV off on average, or 16% of the gap (101% at worst), where guessing mid-gap is 24% off. Any that it didn't find in the gap (7) count as at its edge. That missed our pass mark, since it often mistook the change from one guest to another. As it's run here, 30 levels of 3d metals were 0.18 eV from measured ones on average, or 21% of their mean depth. Any that it didn't find in the gap (5) count as at its edge. The tests of the method as it's run here weren't blind: the calculation, and our rules for which values count, were refined after results on those cases had been seen, though nothing was fitted to them."}, "values": {"host_band_gap_eV": 5.71, "stable_charges": null, "transition_levels": [{"charges": "+2/+1", "above_valence_band_eV": 1.39, "below_conduction_band_eV": 4.32}, {"charges": "+1/0", "above_valence_band_eV": 1.55, "below_conduction_band_eV": 4.16}, {"charges": "0/-1", "above_valence_band_eV": 2.23, "below_conduction_band_eV": 3.47}, {"charges": "-1/-2", "above_valence_band_eV": 4.3, "below_conduction_band_eV": 1.41}, {"charges": "-2/-4", "above_valence_band_eV": null, "below_conduction_band_eV": null}], "capture_of_a_carrier": {"charge_before": 0, "captures": "electron", "zero_phonon_line_eV": 3.47, "relaxation_energy_eV": 2.02, "mean_phonon_energy_meV": 61, "huang_rhys_factor": 33.2, "classical_barrier_to_nonradiative_capture_eV": 0.26, "emission_peak_if_radiative_eV": 1.46, "emission_width_at_300_K_eV": 0.91}}}, "DD-RSH-CAM": {"method": {"name": "DD-RSH-CAM supercell at one k-point, with the atoms relaxed from where r²SCAN left them after a search in PBEsol, and corrected for its size, with r²SCAN's changes of energy in a larger supercell of 144 atoms", "program": "Our DFT code, after the semilocal runs in VASP 6.6.1, with our own scripts for the search, the relaxations and the size correction", "known_error": "As it's run here, against 42 measured levels of 3d metals on a site (19 in Si or Ge), this method was 0.23 eV off on average, or 19% of the gap (89% at worst), where guessing mid-gap is 24% off. Any that it didn't find in the gap (7) count as at its edge. That missed our pass mark, since it often mistook the change from one guest to another. It gave no value for 3 more. As it's run here, 27 levels of 3d metals were 0.44 eV from measured ones on average, or 51% of their mean depth. We count that as a miss. Any that it didn't find in the gap (7) count as at its edge. It gave no value for 3 more, which may be the harder ones. The tests of the method as it's run here weren't blind: the calculation, and our rules for which values count, were refined after results on those cases had been seen, though nothing was fitted to them."}, "values": {"host_band_gap_eV": 6.64, "stable_charges": null, "transition_levels": [{"charges": "+2/+1", "below_conduction_band_eV": 5.33}, {"charges": "+1/0", "below_conduction_band_eV": 5.27}, {"charges": "0/-1", "above_valence_band_eV": 2.17, "below_conduction_band_eV": 4.47}, {"charges": "-1/-2", "above_valence_band_eV": 4.67, "below_conduction_band_eV": 1.96}, {"charges": "-2/-4", "above_valence_band_eV": null, "below_conduction_band_eV": null}], "capture_of_a_carrier": {"charge_before": 0, "captures": "electron", "zero_phonon_line_eV": 4.47, "relaxation_energy_eV": 2.3, "mean_phonon_energy_meV": 65, "huang_rhys_factor": 35.3, "classical_barrier_to_nonradiative_capture_eV": 0.51, "emission_peak_if_radiative_eV": 2.16, "emission_width_at_300_K_eV": 0.99}}}}, "formation_energy_from_the_elements_in_mid_gap": {"about": "The guest comes from its element at 0 K, and any atom that it replaces returns to its own, so no compound limits their chemical potentials. The Fermi level is in the middle of HSE06's gap, and each method has its own lowest charge there. The elements have r²SCAN's structures and magnetic orders in each method, but for weak moments and moves worth under 0.05 eV, and any change that r²SCAN found in a larger supercell is added in each. Unless it's noted otherwise, the r²SCAN and rev-vdW-DF2 values are VASP's, shifted by our DFT code's difference from it on single points in r²SCAN. The HSE06 value comes from the same code and supercells as its levels, with no dispersion forces. The rev-vdW-DF2 value comes from single points in VASP on r²SCAN's structures and spins, at each charge within 0.5 eV of the lowest in r²SCAN. HSE06's and rev-vdW-DF2's formation energies haven't been checked against measurements. The charge in mid-gap is −1 in r²SCAN, 0 in rev-vdW-DF2.", "r²SCAN": {"program": "VASP, shifted towards our DFT code", "charge": -1, "energy_eV": 5.59}, "HSE06": {"no_value": "It isn't settled in this method."}, "rev-vdW-DF2": {"program": "VASP, shifted towards our DFT code", "charge": 0, "energy_eV": 5.74}, "agreement": {"on_the_sign": "they agree", "spread_eV": 0.15, "spread_as_percent_of_the_mean_size": 3}}, "explaining_quantities": {"about": "These are for the first supercell, and the charges that came out stable, except those whose energy is only an estimate. Each functional relaxes from the last one's structure, and stops once it's predicted to gain under 8 meV more (16 in r²SCAN, after its first step), so distances may be a few hundredths of an Å off its own minimum, or still the last one's. One k-point can split bonds that should be equal, by as much as 6% for a soft centre in a narrow gap, and so a splitting of that size doesn't show a real distortion. A guest's move off its site may be false too. Orbitals are Kohn–Sham ones at the supercell's one k-point, which misses the band edges, and count from that functional's own valence-band top with no correction for the cell's charge, so they aren't transition levels. The nearest atoms needn't all be bonded.", "host_band_edges_on_r²SCAN's_structure_with_the_mean_potentials_aligned": {"r²SCAN": {"valence_band_top_eV": 0.0, "conduction_band_bottom_eV": 4.59}, "HSE06": {"valence_band_top_eV": -0.72, "conduction_band_bottom_eV": 4.99}}, "host_static_permittivity_in_r²SCAN_principal_values": [18.0, 76.2, 76.2], "r²SCAN": {"moments_and_shares": "within VASP's atomic spheres", "nearest_atoms_of_the_replaced_atom_Å": {"O": [2.08, 2.08, 2.08, 2.08, 2.39, 2.39, 2.39, 2.39]}, "by_charge": {"+2": {"is_settled": false, "nearest_atoms_Å": {"O": [1.67, 1.67, 1.67, 1.67, 2.71, 2.71, 2.71, 2.72]}, "guest_off_its_site_Å": 0.0, "largest_move_of_a_host_atom_Å": 0.42, "the_cell's_moment_μB": 0, "highest_filled_orbital": {"eV": -0.03, "percent_on_the_guest": 0}, "lowest_empty_orbital": {"eV": 1.74, "percent_on_the_guest": 69}}, "+1": {"is_settled": false, "nearest_atoms_Å": {"O": [1.73, 1.73, 1.73, 1.73, 2.69, 2.7, 2.7, 2.71]}, "guest_off_its_site_Å": 0.0, "largest_move_of_a_host_atom_Å": 0.35, "the_cell's_moment_μB": 1, "moment_on_the_guest_μB": 0.95, "highest_filled_orbital": {"eV": 1.04, "percent_on_the_guest": 62}, "lowest_empty_orbital": {"eV": 1.75, "percent_on_the_guest": 69}}, "0": {"is_settled": false, "no_atom_moved_in_this_functional": true, "nearest_atoms_Å": {"O": [1.82, 1.83, 1.83, 1.83, 2.61, 2.63, 2.68, 2.68]}, "guest_off_its_site_Å": 0.02, "largest_move_of_a_host_atom_Å": 0.29, "the_cell's_moment_μB": 2, "moment_on_the_guest_μB": 1.81, "highest_filled_orbital": {"eV": 1.04, "percent_on_the_guest": 65}, "lowest_empty_orbital": {"eV": 3.11, "percent_on_the_guest": 71}}, "-1": {"is_settled": false, "no_atom_moved_in_this_functional": true, "nearest_atoms_Å": {"O": [1.95, 1.95, 2.06, 2.06, 2.1, 2.1, 2.95, 2.95]}, "guest_off_its_site_Å": 0.35, "largest_move_of_a_host_atom_Å": 0.35, "the_cell's_moment_μB": 3, "moment_on_the_guest_μB": 2.65, "highest_filled_orbital": {"eV": 1.64, "percent_on_the_guest": 76}, "lowest_empty_orbital": {"eV": 4.15, "percent_on_the_guest": 70}}, "-2": {"is_settled": false, "no_atom_moved_in_this_functional": true, "nearest_atoms_Å": {"O": [2.02, 2.03, 2.09, 2.1, 2.28, 2.54, 2.8, 2.81]}, "guest_off_its_site_Å": 0.28, "largest_move_of_a_host_atom_Å": 0.26, "the_cell's_moment_μB": 4, "moment_on_the_guest_μB": 3.34, "highest_filled_orbital": {"eV": 3.69, "percent_on_the_guest": 83}, "lowest_empty_orbital": {"eV": 4.75, "percent_on_the_guest": 0}}, "-4": {"is_settled": false, "nearest_atoms_Å": {"O": [2.06, 2.08, 2.12, 2.14, 2.15, 2.62, 2.67, 2.79]}, "guest_off_its_site_Å": 0.17, "largest_move_of_a_host_atom_Å": 0.45, "the_cell's_moment_μB": 4, "moment_on_the_guest_μB": 3.36, "highest_filled_orbital": {"eV": 3.65, "percent_on_the_guest": 16}, "lowest_empty_orbital": {"eV": 4.62, "percent_on_the_guest": 46}}}}, "HSE06": {"moments_and_shares": "Hirshfeld's and Voronoi's, in our DFT code", "nearest_atoms_of_the_replaced_atom_Å": {"O": [2.07, 2.07, 2.07, 2.07, 2.4, 2.4, 2.4, 2.4]}, "by_charge": {"+2": {"is_settled": false, "nearest_atoms_Å": {"O": [1.64, 1.64, 1.64, 2.75, 2.75, 2.75, 2.75]}, "guest_off_its_site_Å": 0.0, "largest_move_of_a_host_atom_Å": 0.44, "the_cell's_moment_μB": 0, "highest_filled_orbital": {"eV": -0.03, "percent_on_the_guest": 0}, "lowest_empty_orbital": {"eV": 3.17, "percent_on_the_guest": 60}}, "+1": {"is_settled": false, "nearest_atoms_Å": {"O": [1.71, 1.71, 1.71, 1.71, 2.73, 2.73, 2.74, 2.74]}, "guest_off_its_site_Å": 0.0, "largest_move_of_a_host_atom_Å": 0.36, "the_cell's_moment_μB": 1, "moment_on_the_guest_μB": 0.95, "highest_filled_orbital": {"eV": 0.5, "percent_on_the_guest": 42}, "lowest_empty_orbital": {"eV": 3.2, "percent_on_the_guest": 61}}, "0": {"is_settled": false, "nearest_atoms_Å": {"O": [1.81, 1.81, 1.82, 1.82, 2.62, 2.65, 2.69, 2.69]}, "guest_off_its_site_Å": 0.02, "largest_move_of_a_host_atom_Å": 0.3, "the_cell's_moment_μB": 2, "moment_on_the_guest_μB": 1.86, "highest_filled_orbital": {"eV": 0.43, "percent_on_the_guest": 40}, "lowest_empty_orbital": {"eV": 4.41, "percent_on_the_guest": 64}}, "-1": {"is_settled": false, "nearest_atoms_Å": {"O": [1.95, 1.95, 2.06, 2.06, 2.11, 2.11, 2.96, 2.96]}, "guest_off_its_site_Å": 0.34, "largest_move_of_a_host_atom_Å": 0.35, "the_cell's_moment_μB": 3, "moment_on_the_guest_μB": 2.79, "highest_filled_orbital": {"eV": 0.86, "percent_on_the_guest": 58}, "lowest_empty_orbital": {"eV": 5.41, "percent_on_the_guest": 60}}, "-2": {"is_settled": false, "nearest_atoms_Å": {"O": [2.06, 2.06, 2.12, 2.13, 2.32, 2.54, 2.8, 2.8]}, "guest_off_its_site_Å": 0.26, "largest_move_of_a_host_atom_Å": 0.27, "the_cell's_moment_μB": 4, "moment_on_the_guest_μB": 3.62, "highest_filled_orbital": {"eV": 2.97, "percent_on_the_guest": 76}, "lowest_empty_orbital": {"eV": 5.9, "percent_on_the_guest": 0}}, "-4": {"is_settled": false, "nearest_atoms_Å": {"O": [2.06, 2.13, 2.16, 2.17, 2.22, 2.6, 2.7, 2.72]}, "guest_off_its_site_Å": 0.16, "largest_move_of_a_host_atom_Å": 0.56, "the_cell's_moment_μB": 4, "moment_on_the_guest_μB": 3.62, "highest_filled_orbital": {"eV": 3.97, "percent_on_the_guest": 3}, "lowest_empty_orbital": {"eV": 5.73, "percent_on_the_guest": 1}}}}, "DD-RSH-CAM": {"moments_and_shares": "Hirshfeld's and Voronoi's, in our DFT code", "nearest_atoms_of_the_replaced_atom_Å": {"O": [2.06, 2.06, 2.06, 2.06, 2.41, 2.41, 2.41, 2.41]}, "by_charge": {"+2": {"is_settled": false, "nearest_atoms_Å": {"O": [2.78, 2.77, 2.77, 2.78]}, "guest_off_its_site_Å": 0.0, "largest_move_of_a_host_atom_Å": 0.45, "the_cell's_moment_μB": 0, "highest_filled_orbital": {"eV": -0.03, "percent_on_the_guest": 0}, "lowest_empty_orbital": {"eV": 4.24, "percent_on_the_guest": 61}}, "+1": {"is_settled": false, "nearest_atoms_Å": {"O": [1.7, 1.7, 1.7, 1.7, 2.75, 2.75, 2.76, 2.76]}, "guest_off_its_site_Å": 0.0, "largest_move_of_a_host_atom_Å": 0.37, "the_cell's_moment_μB": 1, "moment_on_the_guest_μB": 1.06, "highest_filled_orbital": {"eV": -0.09, "percent_on_the_guest": 0}, "lowest_empty_orbital": {"eV": 4.16, "percent_on_the_guest": 61}}, "0": {"is_settled": false, "nearest_atoms_Å": {"O": [1.8, 1.8, 1.8, 1.81, 2.65, 2.67, 2.7, 2.7]}, "guest_off_its_site_Å": 0.01, "largest_move_of_a_host_atom_Å": 0.31, "the_cell's_moment_μB": 2, "moment_on_the_guest_μB": 1.93, "highest_filled_orbital": {"eV": -0.1, "percent_on_the_guest": 0}, "lowest_empty_orbital": {"eV": 5.59, "percent_on_the_guest": 63}}, "-1": {"is_settled": false, "nearest_atoms_Å": {"O": [1.96, 1.96, 2.08, 2.08, 2.08, 2.08, 2.97, 2.97]}, "guest_off_its_site_Å": 0.37, "largest_move_of_a_host_atom_Å": 0.34, "the_cell's_moment_μB": 3, "moment_on_the_guest_μB": 2.83, "highest_filled_orbital": {"eV": 0.09, "percent_on_the_guest": 20}, "lowest_empty_orbital": {"eV": 6.78, "percent_on_the_guest": 45}}, "-2": {"is_settled": false, "nearest_atoms_Å": {"O": [2.06, 2.07, 2.12, 2.15, 2.32, 2.52, 2.78, 2.79]}, "guest_off_its_site_Å": 0.24, "largest_move_of_a_host_atom_Å": 0.25, "the_cell's_moment_μB": 4, "moment_on_the_guest_μB": 3.67, "highest_filled_orbital": {"eV": 2.3, "percent_on_the_guest": 71}, "lowest_empty_orbital": {"eV": 6.82, "percent_on_the_guest": 0}}, "-4": {"is_settled": false, "nearest_atoms_Å": {"O": [2.06, 2.15, 2.19, 2.21, 2.23, 2.58, 2.68, 2.69]}, "guest_off_its_site_Å": 0.13, "largest_move_of_a_host_atom_Å": 0.54, "the_cell's_moment_μB": 4, "moment_on_the_guest_μB": 3.67, "highest_filled_orbital": {"eV": 4.32, "percent_on_the_guest": 1}, "lowest_empty_orbital": {"eV": 6.67, "percent_on_the_guest": 0}}}}}, "structure": {"host": {"relaxed_in": "r²SCAN", "relaxed_by": "our DFT code", "origin_choice": 2, "cell": {"a": 3.601, "c": 5.227}, "sites": [["Zr", "2a", 0.75, 0.25, 0.75], ["O", "4d", 0.25, 0.25, 0.0532]], "starting_structure": "a calculated one from the Materials Project"}, "defect_in_r²SCAN": {"supercell_vectors_Å": [[3.601, 7.202, -5.227], [3.601, 7.202, 5.227], [7.202, -3.601, -5.227]], "the_16_nearest_atoms_from_the_guest_by_charge_Å": {"+2, not settled": [["O", -0.02, -1.41, 0.88], ["O", 0.02, 1.42, 0.88], ["O", -1.41, 0.02, -0.88], ["O", 1.42, -0.02, -0.88], ["O", -0.03, -2.12, -1.69], ["O", 0.03, 2.12, -1.69], ["O", -2.13, 0.03, 1.69], ["O", 2.12, -0.03, 1.69], ["Zr", 3.62, 0.01, 0.1], ["Zr", -0.02, 3.63, -0.11], ["Zr", 0.01, -3.63, -0.11], ["Zr", -3.63, -0.02, 0.11], ["Zr", 1.82, 1.75, 2.66], ["Zr", -1.83, -1.75, 2.66], ["Zr", -1.75, 1.83, -2.66], ["Zr", 1.75, -1.83, -2.66]], "+1, not settled": [["O", -0.03, -1.5, 0.87], ["O", 1.49, -0.03, -0.88], ["O", 0.03, 1.5, 0.88], ["O", -1.49, 0.02, -0.88], ["O", -2.1, 0.02, 1.69], ["O", 2.1, -0.02, 1.69], ["O", 0.02, 2.1, -1.7], ["O", -0.02, -2.11, -1.7], ["Zr", 3.58, 0.01, 0.07], ["Zr", -0.01, 3.58, -0.08], ["Zr", -3.58, -0.01, 0.07], ["Zr", 0.01, -3.58, -0.08], ["Zr", 1.81, 1.77, 2.64], ["Zr", -1.82, -1.77, 2.64], ["Zr", -1.77, 1.82, -2.65], ["Zr", 1.76, -1.82, -2.65]], "0, not settled": [["O", 0.0, 1.58, 0.91], ["O", 0.02, -1.58, 0.91], ["O", -1.56, -0.01, -0.96], ["O", 1.57, 0.01, -0.95], ["O", -2.03, 0.0, 1.64], ["O", 2.05, 0.0, 1.65], ["O", 0.0, -2.07, -1.69], ["O", 0.01, 2.07, -1.7], ["Zr", -3.54, -0.01, 0.01], ["Zr", 3.54, 0.01, 0.01], ["Zr", 0.01, -3.55, -0.06], ["Zr", 0.0, 3.55, -0.06], ["Zr", -1.81, -1.79, 2.61], ["Zr", 1.82, 1.79, 2.61], ["Zr", -1.86, 1.8, 2.61], ["Zr", 1.86, -1.8, 2.61]], "-1, not settled": [["O", 0.0, 1.85, 0.62], ["O", 0.0, -1.85, 0.62], ["O", -1.58, -0.01, -1.33], ["O", 1.58, 0.01, -1.33], ["O", -1.7, 0.0, 1.24], ["O", 1.7, 0.0, 1.24], ["O", 0.02, 2.13, -2.04], ["O", -0.02, -2.13, -2.04], ["Zr", 1.78, 1.85, 2.25], ["Zr", -1.78, -1.84, 2.25], ["Zr", 1.83, -1.82, 2.26], ["Zr", -1.83, 1.82, 2.26], ["Zr", 3.43, 0.01, -0.41], ["Zr", -3.44, 0.0, -0.41], ["Zr", -0.03, -3.6, -0.39], ["Zr", 0.03, 3.6, -0.39]], "-2, not settled": [["O", 0.15, 1.85, 0.8], ["O", 0.16, -1.86, 0.8], ["O", -1.68, 0.0, 1.25], ["O", 1.71, -0.01, -1.22], ["O", -1.76, -0.01, -1.45], ["O", 2.1, 0.0, 1.42], ["O", 0.01, -2.05, -1.92], ["O", 0.04, 2.04, -1.93], ["Zr", -1.71, -1.8, 2.32], ["Zr", -1.77, 1.8, 2.33], ["Zr", -3.45, 0.02, -0.34], ["Zr", 1.87, -1.81, 2.33], ["Zr", 1.84, 1.83, 2.36], ["Zr", 3.53, -0.01, -0.29], ["Zr", 0.09, 3.55, -0.29], ["Zr", 0.03, -3.57, -0.29]], "-4, not settled": [["O", -1.74, 0.01, -1.11], ["O", 1.7, -0.11, 1.2], ["O", -0.24, -1.83, 1.04], ["O", -0.17, 1.87, 1.02], ["O", 1.64, 0.05, -1.38], ["O", 0.02, -1.97, -1.72], ["O", -0.2, 2.03, -1.73], ["O", -2.36, 0.18, 1.48], ["Zr", 1.61, 1.62, 2.37], ["Zr", 1.47, -1.74, 2.52], ["Zr", 3.4, -0.01, -0.3], ["Zr", -1.87, -1.54, 2.45], ["Zr", -0.07, -3.5, -0.15], ["Zr", -0.16, 3.57, -0.13], ["Zr", -1.71, 1.8, 2.59], ["Zr", 1.6, 1.89, -2.66]]}}}, "notes": {"on all the methods": ["Charges from +2 to −4 were calculated, in a supercell of 60 atoms whose images lie 9.6 Å apart. There, at one mean-value k-point, away from Γ, VASP relaxed 105 defect structures with PBEsol, and then, with r²SCAN, the best at each charge that the defect held. A relaxation stops, often at its first step in the second functional, once it is predicted to gain under 4 meV more in the first or 8 meV in the second (16 after its first step), and that gain is counted. One that runs out of steps may have up to 50 meV left. The size correction (after Kumagai and Oba) uses a static permittivity of 18 to 76 by axis. Of the structures in PBEsol, 40 began from random distortions, at charges of +2, +1, 0, −1, −2 and −4, and ten of these came to no usable end. Where PBEsol left other forms near the best there, the lowest few were relaxed in r²SCAN too. Last, twelve in PBEsol began from the best structure of a nearby charge, which led to a lower state at a charge of −3. That stage, with its finds carried to nearby charges, lowered the first supercell's own state by 0.08 eV at −2 and 0.33 eV at −3. Since the first supercell's size can decide between close structures, two more of them, at a charge of 0, were relaxed in r²SCAN in a larger one too. No clearly lower state came of that.", "Only the nearest neighbours are listed, so longer bonds may be left out.", "Every value leaves out spin–orbit coupling, which in r²SCAN hardly changes the host's gap.", "The host was relaxed with its symmetry kept. On a coarser k-mesh that both codes took, VASP's gap with the supercell's PAW files differs from our DFT code's in HSE06 by +0.002 eV (+0.0%), and in DD-RSH-CAM by +0.007 eV (+0.1%).", "DD-RSH-CAM's share of exact exchange comes from the electronic permittivity in r²SCAN, and wasn't made self-consistent. Fitted to the screening in the random-phase approximation on r²SCAN's bands, its inverse range is 1.49 Å⁻¹.", "The search can still miss a lower structure. In 91 settled defects of a random sample, twelve further random starting structures at each charge that they held lowered the least energy at some Fermi level by over 0.1 eV in 11, in r²SCAN's first supercell. The median of those falls was 0.4 eV (17% of the gap), and the largest 1.9 eV. Counting unstable charges too, 27 of 424 states fell by over 0.1 eV. This record's values include no such further random structures.", "At a charge of −2 and −3, the search's last stage replaced its earlier state, for a gain of under 0.5 eV. That earlier state could still be the lower in a larger supercell or a hybrid.", "To scale any error here, 0.1 eV is 1.8% of this crystal's gap in HSE06. The tests and other runs of ours that the methods' notes cite mostly used earlier builds of the programs."], "on r²SCAN": ["Aligned by the mean electrostatic potential, HSE06's valence-band top lies 0.72 eV below r²SCAN's, and its conduction-band bottom 0.40 eV above r²SCAN's, whose gap is 4.59 eV with the supercell's settings. Unless it is said below, a deep level stays put while those edges move, so its depth changes by that edge's shift.", "With r²SCAN, VASP also relaxed the states that are stable or nearly so in a larger supercell, of 144 atoms whose images lie 12.7 Å apart, and corrected them likewise. That changed their energies by +0.49 eV at +2, +0.26 eV at +1, +0.11 eV at 0, +0.06 eV at −1, +0.07 eV at −2, +0.11 eV at −3 and +0.27 eV at −4. The results include those changes, while the structures and the relaxation that follows a capture are the first cell's. Any other charge takes the change of the nearest one that was repeated. Counting from the valence-band top, the first cell alone gave (+2/+1) at 2.03 eV; (+1/0) at 2.08 eV; (0/−1) at 2.72 eV; (−1/−2) at 4.63 eV; (−2/−4) at 5.34 eV. Not all of that is settled. A still larger cell might move (+2/+1), (+1/0) and (−2/−4) by up to as much again, either way.", "At a charge of +2, it has 4 O at 1.67 Å, where Zr had 8 O at 2.07 to 2.40 Å (of which 4 O are now 2.71 Å away). At a charge of +1, with one unpaired electron and 91% of the atoms' spin on one Cr, it has 4 O at 1.73 Å, where Zr had 8 O at 2.07 to 2.40 Å (of which 4 O are now 2.70 Å away). At a charge of 0, with two unpaired electrons and 96% of the atoms' spin on one Cr, it has 4 O at 1.83 Å, where Zr had 8 O at 2.07 to 2.40 Å (of which 4 O are now 2.61 to 2.68 Å away). At a charge of −1, with three unpaired electrons and 95% of the atoms' spin on one Cr, it has 6 O at 1.95 to 2.10 Å, where Zr had 8 O at 2.07 to 2.40 Å (of which 2 O are now 2.95 Å away), and lies 0.3 Å off the site. At a charge of −2, with four unpaired electrons and 95% of the atoms' spin on one Cr, it has 6 O at 2.02 to 2.54 Å, where Zr had 8 O at 2.07 to 2.40 Å (of which 2 O are now 2.81 Å away), and lies 0.3 Å off the site.", "At a charge of 0 the defect can capture an electron from the conduction-band bottom, which frees 3.03 eV. The atoms then move, by 5.0 amu^½ Å in mass-weighted distance, and give 1.80 eV to phonons, so the emission peaks at 1.23 eV. Of that relaxation, 0.37 eV is the correction for the cell's size, mostly for the ions' polarisation beyond it. The motion and its forces are only those within the cell. By the forces that set off that motion, the phonons' mean energy is 54 meV, and so the Huang–Rhys factor is 34. That makes the band 0.73 eV wide at half its height in the cold, and 0.83 eV at 300 K. The two states' parabolas cross 0.21 eV up, which is the classical barrier to capture without light. Any error in HSE06's gap passes into these energies. Stiff modes rule the phonons' mean energy, so the Huang–Rhys factor is a lower bound. This isn't the light of a transition within Cr's own d or f shells, which wasn't calculated. In our tests of an earlier version of this method in GaN, emission peaks were 0.15 to 0.9 eV too low, or 4 to 26% of its gap.", "At a charge of 0 and −4 at least one starting structure didn't settle, or moved atoms too far out for this cell, and is left out. Where Cr has a partly filled d or f shell, its levels are less sure, since r²SCAN misplaces such a shell. At a charge of −4 the search's last stage found a form 0.8 eV lower in PBEsol. It isn't counted, since it moved atoms too far out for this cell, may have distorted the crystal as a whole, or didn't settle in r²SCAN, so such a state isn't ruled out, and the energy and levels at that charge may be off by as much. The search stops at a charge of −4, though the defect may have room for more electrons. So a level may be missing, and the formation energy too high where the Fermi level is high.", "At a charge of −4 a lower form was found that couldn't be counted, so its energy and levels aren't settled.", "These numbers aren't settled, and are only for information. The charges that came out stable are +2, +1, 0, −1, −2 and −4. With the Fermi level at the valence-band top, the formation energy came out at 19.49 eV at a charge of −4. Counted from the valence-band top, the runs put the level (−2/−4) at 5.44 eV.", "O₂ is taken as no richer than at 1000 K and 1 bar, and all else is at 0 K. With the Fermi level less than 1.22 eV above the valence-band top, or less than 1.74 eV below the conduction-band bottom, its energy is below zero, so it would form until it had pushed the Fermi level back.", "The charge +1 is stable by only 0.07 eV, which is within this method's error, so it may not be stable at all. Its structure at a charge of −4 isn't described here, and may differ by bonds that are broken or made. HSE06 often makes so wide a gap too narrow, by a few tenths of an eV or, in the widest, by over 2 eV, so levels may lie further from one edge or both than is given, and one just inside the true gap may be missed. The edges' error also passes into the formation energies of charged states, and of those with a shallow or localised carrier.", "The chemical potentials rest on energies at 0 K in r²SCAN, by our DFT code, of the elements, the host and any competing phases, each relaxed within its symmetry and searched for lower magnetic states in small cells. Those phases were picked from lists of known and predicted crystals by earlier calculations and learned potentials' estimates, so one may have been missed. Unmeasured cells that seem to be only the host with a little of the guest weren't counted."], "on HSE06": ["Our DFT code then relaxed the perfect cell and eight of the defect's structures in HSE06, on the same lattice. The perfect cell's atoms moved by up to 0.02 Å, which gained 0.02 eV, and the defect's structures were given the same moves beforehand. The valence-band top and the gap of 5.71 eV are HSE06's by our DFT code for the crystal's own cell, whose atoms were relaxed likewise, but on a k-mesh and with its symmetry kept. That hardly changed the gap.", "The study in r²SCAN has these doubts. At a charge of −4 a lower form was found that couldn't be counted, so its energy and levels aren't settled. The hybrid started only from its structures, so a level beside a charge of −4 isn't settled here either.", "At each structure's end our DFT code searched for a lower electronic state, with the net spin free. The atoms were held in that search, so it can miss a state that is lower only once they have moved. For the states that count it found none more than 0.03 eV lower.", "With r²SCAN, VASP also relaxed the states that are stable or nearly so in a larger supercell, of 144 atoms whose images lie 12.7 Å apart, and corrected them likewise. That changed their energies by +0.49 eV at +2, +0.26 eV at +1, +0.11 eV at 0, +0.06 eV at −1, +0.07 eV at −2, +0.11 eV at −3 and +0.27 eV at −4. HSE06 wasn't run in that cell, and its energies at those charges are given the same changes. A still larger cell might move a level by up to as much again, either way. Any other charge takes the change of the nearest one that was repeated.", "As the Fermi level rises through the gap, the defect's charge seems to go from +2 to +1, then 0, then −1, then −2, then −4. (+2/+1) lies 1.39 eV above the valence-band top and 4.32 eV below the conduction-band bottom. (+1/0) lies 1.55 eV above the valence-band top and 4.16 eV below the conduction-band bottom. (0/−1) lies 2.23 eV above the valence-band top and 3.47 eV below the conduction-band bottom. (−1/−2) lies 4.30 eV above the valence-band top and 1.41 eV below the conduction-band bottom. (−2/−4) isn't settled: at a charge of −3, a further hole may well be held like the one before it, but this method can't show by how much. Whatever that state's energy, the charges −2 and −4 cross 5.45 eV above the valence-band top and 0.26 eV below the conduction-band bottom. The charge of −2 may not be stable at all, since the state at a charge of −3 may lie lower.", "Counting from the valence-band top, the study from r²SCAN's energies, in the same gap, has (+2/+1) at 1.80 eV; (+1/0) at 1.94 eV; (0/−1) at 2.67 eV; (−1/−2) at 4.64 eV; (−2/−4) at 5.44 eV. Not all of that study's levels are settled.", "At a charge of +2, it has 4 O at 1.64 Å, where Zr had 8 O at 2.07 to 2.41 Å (of which 4 O are now 2.75 Å away). At a charge of +1, with one unpaired electron and 93% of the atoms' spin on one Cr, it has 4 O at 1.71 Å, where Zr had 8 O at 2.07 to 2.41 Å (of which 4 O are now 2.73 Å away). At a charge of 0, with two unpaired electrons and 93% of the atoms' spin on one Cr, it has 4 O at 1.82 Å, where Zr had 8 O at 2.07 to 2.41 Å (of which 4 O are now 2.62 to 2.69 Å away). At a charge of −1, with three unpaired electrons and 93% of the atoms' spin on one Cr, it has 6 O at 1.95 to 2.11 Å, where Zr had 8 O at 2.07 to 2.41 Å (of which 2 O are now 2.96 Å away), and lies 0.3 Å off the site. At a charge of −2, with four unpaired electrons and 91% of the atoms' spin on one Cr, it has 6 O at 2.06 to 2.54 Å, where Zr had 8 O at 2.07 to 2.41 Å (of which 2 O are now 2.80 Å away), and lies 0.3 Å off the site.", "In HSE06 some of the charge is in a band at a charge of −3, so that state is left out.", "The defect's own relaxation in HSE06 gained 0.05 eV at +2, 0.02 eV at +1, 0.01 eV at 0, 0.01 eV at −1, 0.05 eV at −2 and 0.27 eV at −4.", "At a charge of 0 the defect can capture an electron from the conduction-band bottom, which frees 3.47 eV. The atoms then move, by 5.1 amu^½ Å in mass-weighted distance, and give 2.02 eV to phonons, so the emission peaks at 1.46 eV. Of that relaxation, 0.40 eV is the correction for the cell's size, mostly for the ions' polarisation beyond it. The motion and its forces are only those within the cell. By the forces that set off that motion, the phonons' mean energy is 61 meV, and so the Huang–Rhys factor is 33. That makes the band 0.83 eV wide at half its height in the cold, and 0.91 eV at 300 K. The two states' parabolas cross 0.26 eV up, which is the classical barrier to capture without light. Any error in HSE06's gap passes into these energies. Stiff modes rule the phonons' mean energy, so the Huang–Rhys factor is a lower bound. This isn't the light of a transition within Cr's own d or f shells, which wasn't calculated. This hybrid's light, as it's calculated here, wasn't checked against measurement.", "At a charge of 0 and −4 at least one starting structure didn't settle, or moved atoms too far out for this cell, and is left out. Where Cr has a partly filled d or f shell, its levels are less sure, since its starting structures and spins come from semilocal functionals, and a hybrid too can misplace such a shell. At a charge of −4 the search's last stage found a form 0.8 eV lower in PBEsol. It isn't counted, since it moved atoms too far out for this cell, may have distorted the crystal as a whole, or didn't settle in r²SCAN, so such a state isn't ruled out, and the energy and levels at that charge may be off by as much. The search stops at a charge of −4, though the defect may have room for more electrons. So a level may be missing where the Fermi level is high.", "These further numbers aren't settled. A state at a charge of −3 isn't counted, since some of the charge is in a band. If it is counted, then by HSE06's own states, at +2, +1, 0, −1, −2, −3 and −4, the metastable (−3/−4) lies 0.58 eV below the conduction-band bottom. The energy of so spread an electron depends on the cell. At its one k-point, the perfect crystal's lowest empty level lies 0.15 eV above the conduction-band bottom, and the electron gains up to 0.19 eV by exchange with itself.", "The charge +1 is stable by only 0.08 eV, which is within this method's error, so it may not be stable at all. HSE06 often makes so wide a gap too narrow, by a few tenths of an eV or, in the widest, by over 2 eV, so levels may lie further from one edge or both than is given, and one just inside the true gap may be missed."], "on DD-RSH-CAM": ["Our DFT code then relaxed the perfect cell and eight of the defect's structures in DD-RSH-CAM, on the same lattice. The perfect cell's atoms moved by up to 0.03 Å, which gained 0.08 eV, and the defect's structures were given the same moves beforehand. The valence-band top and the gap of 6.64 eV are DD-RSH-CAM's by our DFT code for the crystal's own cell, whose atoms were relaxed likewise, but on a k-mesh and with its symmetry kept. That widened the gap by 0.03 eV. DD-RSH-CAM's share of exact exchange falls from 100% at short range to 20% at long range, which is the inverse of the crystal's electronic permittivity, and is half way between at 0.3 Å. Where a band edge is made of d levels whose shell isn't full, DD-RSH-CAM's gap can be far too wide: by 1 to 3 eV in the monoxides from MnO to NiO (Liu et al., 2020, J. Phys.: Condens. Matter 32, 015502). In our tests it is 0.7 eV too wide in TiO₂, whose shell is empty, and in LiCoO₂, whose cobalt has no moment, it is 6.5 eV where HSE06 gives 4.2.", "The study in r²SCAN has these doubts. At a charge of −4 a lower form was found that couldn't be counted, so its energy and levels aren't settled. The hybrid started only from its structures, so a level beside a charge of −4 isn't settled here either.", "At each structure's end our DFT code searched for a lower electronic state, with the net spin free. The atoms were held in that search, so it can miss a state that is lower only once they have moved. For the states that count it found none more than 0.03 eV lower.", "With r²SCAN, VASP also relaxed the states that are stable or nearly so in a larger supercell, of 144 atoms whose images lie 12.7 Å apart, and corrected them likewise. That changed their energies by +0.49 eV at +2, +0.26 eV at +1, +0.11 eV at 0, +0.06 eV at −1, +0.07 eV at −2, +0.11 eV at −3 and +0.27 eV at −4. DD-RSH-CAM wasn't run in that cell, and its energies at those charges are given the same changes. A still larger cell might move a level by up to as much again, either way. Any other charge takes the change of the nearest one that was repeated.", "Whatever that state's energy, the charges −2 and −4 cross 6.08 eV above the valence-band top and 0.56 eV below the conduction-band bottom. The charge of −2 may not be stable at all, since the state at a charge of −3 may lie lower.", "Counting from the valence-band top, the study from r²SCAN's energies, in HSE06's gap of 5.7 eV, has (+2/+1) at 1.80 eV; (+1/0) at 1.94 eV; (0/−1) at 2.67 eV; (−1/−2) at 4.64 eV; (−2/−4) at 5.44 eV. That puts (+2/+1) 3.91 eV, (+1/0) 3.77 eV, (0/−1) 3.03 eV, (−1/−2) 1.07 eV and (−2/−4) 0.27 eV below HSE06's conduction-band bottom. Not all of that study's levels are settled.", "At a charge of +1, with one unpaired electron and 90% of the atoms' spin on one Cr, it has 4 O at 1.70 Å, where Zr had 8 O at 2.06 to 2.42 Å (of which 4 O are now 2.76 Å away). At a charge of 0, with two unpaired electrons and 96% of the atoms' spin on one Cr, it has 4 O at 1.80 Å, where Zr had 8 O at 2.06 to 2.42 Å (of which 4 O are now 2.65 to 2.70 Å away). At a charge of −1, with three unpaired electrons and 94% of the atoms' spin on one Cr, it has 6 O at 1.96 to 2.08 Å, where Zr had 8 O at 2.06 to 2.42 Å (of which 2 O are now 2.97 Å away), and lies 0.4 Å off the site. At a charge of −2, with four unpaired electrons and 92% of the atoms' spin on one Cr, it has 6 O at 2.06 to 2.52 Å, where Zr had 8 O at 2.06 to 2.42 Å (of which 2 O are now 2.78 Å away).", "In DD-RSH-CAM some of the charge is in a band at a charge of −3, so that state is left out.", "The defect's own relaxation in DD-RSH-CAM gained 0.14 eV at +2, 0.06 eV at +1, 0.02 eV at 0, 0.05 eV at −1, 0.10 eV at −2 and 0.31 eV at −4.", "At a charge of 0 the defect can capture an electron from the conduction-band bottom, which frees 4.47 eV. The atoms then move, by 5.6 amu^½ Å in mass-weighted distance, and give 2.30 eV to phonons, so the emission peaks at 2.16 eV. Of that relaxation, 0.41 eV is the correction for the cell's size, mostly for the ions' polarisation beyond it. The motion and its forces are only those within the cell. By the forces that set off that motion, the phonons' mean energy is 65 meV, and so the Huang–Rhys factor is 35. That makes the band 0.91 eV wide at half its height in the cold, and 0.99 eV at 300 K. The two states' parabolas cross 0.51 eV up, which is the classical barrier to capture without light. Any error in DD-RSH-CAM's gap passes into these energies. Stiff modes rule the phonons' mean energy, so the Huang–Rhys factor is a lower bound. This isn't the light of a transition within Cr's own d or f shells, which wasn't calculated. This hybrid's light, as it's calculated here, wasn't checked against measurement.", "At a charge of 0 and −4 at least one starting structure didn't settle, or moved atoms too far out for this cell, and is left out. Where Cr has a partly filled d or f shell, its levels are less sure, since its starting structures and spins come from semilocal functionals, and a hybrid too can misplace such a shell. At a charge of −4 the search's last stage found a form 0.8 eV lower in PBEsol. It isn't counted, since it moved atoms too far out for this cell, may have distorted the crystal as a whole, or didn't settle in r²SCAN, so such a state isn't ruled out, and the energy and levels at that charge may be off by as much. The search stops at a charge of −4, though the defect may have room for more electrons. So a level may be missing where the Fermi level is high.", "These further numbers aren't settled. A state at a charge of −3 isn't counted, since some of the charge is in a band. If it is counted, then by DD-RSH-CAM's own states, at +2, +1, 0, −1, −2, −3 and −4, the metastable (−3/−4) lies 0.99 eV below the conduction-band bottom. The energy of so spread an electron depends on the cell. At its one k-point, the perfect crystal's lowest empty level lies 0.16 eV above the conduction-band bottom, and the electron gains up to 0.40 eV by exchange with itself.", "The charge +1 is stable by only 0.03 eV, which is within this method's error, so it may not be stable at all."]}, "run_times": ["HSE06 single point, with a search for lower states, in our DFT code, 2 runs (60 atoms): 186 to 611 s each on 8 vCPUs (AMD EPYC).", "HSE06 relaxation, with a search for lower states, in our DFT code, 10 runs (60 atoms): 112 to 2,172 s each on 8 vCPUs (AMD EPYC, Intel Xeon).", "HSE06 band edges of the host in our DFT code (6 atoms): 7 s on 16 vCPUs (AMD EPYC).", "HSE06 relaxation of the host's own cell in our DFT code (6 atoms): 18 s on 8 vCPUs (AMD EPYC).", "HSE06 band edges of the host in our DFT code (6 atoms): 16 s on 8 vCPUs (AMD EPYC).", "DD-RSH-CAM single point, with a search for lower states, in our DFT code, 2 runs (60 atoms): 276 to 3,477 s each on 8 vCPUs (AMD EPYC, Intel Xeon).", "DD-RSH-CAM relaxation, with a search for lower states, in our DFT code, 10 runs (60 atoms): 160 to 8,004 s each on 8 vCPUs (AMD EPYC, Intel Xeon).", "DD-RSH-CAM band edges of the host in our DFT code (6 atoms): 8 s on 16 vCPUs (AMD EPYC).", "DD-RSH-CAM relaxation of the host's own cell in our DFT code (6 atoms): 31 s on 8 vCPUs (Intel Xeon).", "DD-RSH-CAM band edges of the host in our DFT code (6 atoms): 13 s on 8 vCPUs (AMD EPYC).", "HSE06 single point of a reference in our DFT code, 2 runs (2 atoms): 29 to 41 s each on 8 vCPUs (AMD EPYC).", "r²SCAN single point, with a search for lower states, in our DFT code, 7 runs (60 atoms): 42 to 184 s each on 8 vCPUs (Intel Xeon).", "r²SCAN single point of a reference in our DFT code, 2 runs (2 atoms): 8 s each on 8 vCPUs (AMD EPYC).", "G₀W₀ of the host in our DFT code (6 atoms): 6 s on 16 vCPUs (AMD EPYC).", "G₀W₀ of a doped supercell in our DFT code (60 atoms): 81 s on 16 vCPUs (Intel Xeon)."]}